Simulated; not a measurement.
{"formula": "Sr2Bi2O7", "space_group": "Imma", "property": "surface energy and band edges", "of": {"face": "(0 0 1)", "termination": "half a plane of O, with half a plane of Sr2Bi2 at 0.47 Å, half a plane of O at 0.95 Å and O at 1.64 Å beneath it as cut"}, "method": {"name": "r²SCAN on a slab, with HSE06 for the band edges that are marked so", "program": "dft", "known_error": "In our tests on ten faces, ionisation energies were on average 0.4 eV off in HSE06 and 0.8 in r²SCAN, and up to 1.1 and 1.7 too low (MgO), and seven faces' affinities 0.3 and 0.4 eV off on average, and up to 0.9 and 1.2; the surface energy is untested."}, "notes": ["The band edges given are the crystal's own.", "The surface stress is rough: in our test on one face of a metal, it went from 0.8 to 1.9 N/m with the mesh and the thickness.", "The cut isn't flat, but goes round some atoms.", "The cut breaks 9.5 Sr–O (2.40 to 2.94 Å) and 7.1 Bi–O (2.05 to 2.09 Å) bonds per nm², for the two new faces together.", "The slab is bare and stoichiometric. A learned potential (PET-OMat) chose its cut and starting positions, from which r²SCAN relaxed it, with its middle held. A reconstruction may have been missed."], "caution": "Some of these results are doubtful; see the notes after them.", "values": {"surface_energy_J_per_m2": 1.24, "ionisation_energy_eV": 6.41, "electron_affinity_eV": 5.62, "ionisation_energy_hse06_eV": 7.17, "electron_affinity_hse06_eV": 5.5, "work_function_eV": 5.58, "gap_at_face_eV": 0.0, "tensile_surface_stress_averaged_over_directions_N_per_m": 0.1, "outer_atoms_move_out_from_slab_middle_A": {"O": -0.01}}, "structure": {"cell": {"a": 7.814, "b": 10.811, "c": 7.892}, "sites": [["Sr", "4a", 0, 0, 0], ["Sr", "4c", 0.25, 0.25, 0.25], ["Bi", "4b", 0, 0, 0.5], ["Bi", "4d", 0.25, 0.25, 0.75], ["O", "4e", 0, 0.25, 0.8526], ["O", "8h", 0, 0.0949, 0.2747], ["O", "16j", 0.2115, 0.1185, 0.5599]], "relaxed_in": "r²SCAN", "starting_structure": "a guess, made by putting other elements into another crystal's structure, and relaxing or resizing it with learned potentials", "slab": {"atoms": 110, "thickness_A": 19.7, "surface_cell": {"a": 7.81, "b": 10.81, "gamma": 90.0}}}, "ground_state": {"method": "r²SCAN", "program": "dft", "energy_above_hull_meV_per_atom": 0, "magnetic_order": "none"}, "notes_on_the_results": {"notes": ["The face has states of its own at the Fermi level. Moments or a larger reconstruction could open a gap and lower the energy.", "HSE06 was run on a mesh that is coarse for a slab with no gap, so its band edges are less sure.", "The values leave out spin–orbit coupling, which takes the crystal's gap from 0.79 to 0.83 eV, and can move both band edges.", "Another cut of this face, which the learned potential puts about as low or lower, wasn't calculated to the end or failed a check.", "The remaining notes are on the crystal's structure and ground state.", "At its size, the gap in r²SCAN is typically 20 to 40% too narrow, by our tests, and can be under half the real one."]}, "run_times": {"this_property": ["The learned potential PET-OMat, first guess at the structure, which DFT may not use (22 atoms): 14 s on 4 vCPUs (AMD EPYC).", "The learned potential PET-OMat, screening and relaxations of candidate slabs, 5 runs (at most 128 atoms): from 2.1 min (1 face) to 8.6 min (12 faces) on 16 vCPUs, summing to 19 min.", "r²SCAN single point, 27 runs: from 28 s (44 atoms, 56 k-points) to 13 min (132 atoms, 35 k-points, cell with vacuum) on 16 vCPUs (AMD EPYC), summing to 85 min.", "r²SCAN single point, 4 runs (22 atoms): from 28 s (96 k-points) to 52 s (112 k-points) on 4 vCPUs (AMD EPYC), summing to 2.4 min.", "r²SCAN relaxation in a fixed cell, 3 runs (cell with vacuum): from 79 s (66 atoms, 9 k-points, 8 steps) to 5.9 min (110 atoms, 20 k-points, 6 steps) on 16 vCPUs (AMD EPYC), summing to 9.7 min.", "r²SCAN single point with band energies (110 atoms, 35 k-points, bands at 14 k-points, cell with vacuum): 9.9 min on 16 vCPUs (AMD EPYC).", "r²SCAN single point with band energies, 2 runs (22 atoms, bands at 1 k-point): 16 s (48 k-points) and 18 s (4×4×4 k-mesh) on 4 vCPUs (AMD EPYC).", "HSE06 single point with band energies (22 atoms, 48 k-points, bands at 3 k-points): 45 s on 16 vCPUs (AMD EPYC).", "HSE06 single point (66 atoms, 6 k-points, cell with vacuum): 2.6 h on 16 vCPUs (AMD EPYC).", "Together these used 75 vCPU-hours.", "These runs were for 8 cuts of its faces together."]}}